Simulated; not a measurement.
{"formula": "GeO2", "space_group": "P4_12_12", "property": "point defect", "of": {"defect": "Sb on Ge's site"}, "method": {"name": "HSE06 supercell at one k-point, with the atoms held where r²SCAN left them after a search in PBEsol, and corrected for its size", "program": "VASP 6.6.1, with our DFT code for the band gap and the permittivities, and pydefect 0.10.1 for the correction"}, "notes": ["Charges from +1 to −1 were calculated, in a supercell of 48 atoms whose images lie 10.0 Å apart. There, at one mean-value k-point, away from Γ, VASP relaxed eleven defect structures with PBEsol, and then, with r²SCAN, the best at each charge that the defect held. A relaxation stops, often at its first step in the second functional, once it is predicted to gain under 4 meV more in the first or 8 meV in the second, and that gain is counted. One that runs out of steps may have up to 50 meV left. The size correction (after Kumagai and Oba) uses a static permittivity of 4.7 to 5.7 by axis.", "Only the nearest neighbours are listed, so longer bonds may be left out.", "The remaining notes are on the crystal's structure and ground state.", "The gap in r²SCAN is typically 20 to 30% too narrow, by our tests."], "caution": "Some of these results are doubtful; see the notes after them.", "values": {"host_band_gap_eV": 5.45, "stable_charges": [1, 0, -1], "transition_levels": [{"charges": "+1/0", "above_valence_band_eV": 3.75, "below_conduction_band_eV": 1.7}, {"charges": "0/-1", "above_valence_band_eV": 3.79, "below_conduction_band_eV": 1.65}]}, "structure": {"cell": {"a": 4.98, "c": 7.11}, "sites": [["Ge", "4a", 0.1742, 0.1742, 0], ["O", "8b", 0.1671, 0.7742, 0.4573]], "relaxed_in": "r²SCAN", "starting_structure": "a calculated one from the Materials Project"}, "ground_state": {"method": "r²SCAN", "program": "our DFT code", "energy_above_hull_meV_per_atom": 72, "magnetic_order": "none"}, "notes_on_the_results": {"notes": ["VASP then ran HSE06 on three of the defect's structures and on the perfect cell, with the atoms held. Those are the states that were stable in r²SCAN or might become so, and the hybrid hasn't tested any other charge. The valence-band top is the perfect cell's highest level, moved by r²SCAN's step from its k-point to the true top, and the gap of 5.4 eV is HSE06's by our DFT code.", "As the Fermi level rises through the gap, the defect's charge goes from +1 to 0, then −1. (+1/0) lies 3.75 eV above the valence-band top and 1.70 eV below the conduction-band bottom. (0/−1) lies 3.79 eV above the valence-band top and 1.65 eV below the conduction-band bottom.", "Counting from the valence-band top, the study from r²SCAN's energies, in the same gap, has (+1/0) at 3.59 eV; (0/−1) at 3.75 eV.", "At a charge of +1, it has 4 O at 1.88 Å, where Ge had 4 O at 1.75 Å. At a charge of 0, with one unpaired electron and 79% of the atoms' spin on two O and one Sb, it has 4 O at 1.94 to 2.03 Å, where Ge had 4 O at 1.75 Å. At a charge of −1, it has 3 O at 1.93 to 2.00 Å, where Ge had 4 O at 1.75 Å (of which 1 O is now 2.75 Å away), and lies 0.4 Å off the site, and one O atom has moved 1.3 Å away from the defect's site.", "The charge 0 is stable by only 0.02 eV, which is within this method's error, so it may not be stable at all. HSE06 often makes so wide a gap too narrow, by a few tenths of an eV or, in the widest, by over 2 eV, so levels may lie further from one edge or both than is given, and one just inside the true gap may be missed.", "The remaining notes are on the crystal's structure and ground state.", "The crystal lies 72 meV per atom above another structure of this formula, one from the Materials Project in space group P4_2/mnm."], "on_the_method": {"known_error": "Twenty donors' levels were 0.13 eV from measured ones on average, but the eight deeper than 0.1 eV were 0.3 off and the worst 1.2."}}, "run_times": {"this_property": ["Our DFT code, r²SCAN single point (12 atoms, 64 k-points): 4 s on 4 vCPUs (AMD EPYC 9R45).", "Our DFT code, HSE06 single point (12 atoms, 32 k-points): 11 s on 16 vCPUs (AMD EPYC).", "Our DFT code, r²SCAN single point with band energies (12 atoms, 108 k-points, bands at 4 k-points): 6 s on 4 vCPUs (Intel Xeon 6975P-C).", "Our DFT code, r²SCAN DFPT Γ-point phonons, permittivity and Born charges with their ground state (12 atoms, 64 k-points, further k-points of its own for the field's response): 24 s on 16 vCPUs (AMD EPYC).", "pydefect, finite-size charge corrections, 12 runs: 2 to 3 s each on 4 vCPUs, summing to 29 s.", "Its runs, timed or not, include those on the perfect crystal, and the semilocal search for the defect's structures."]}}